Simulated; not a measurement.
{"formula": "K3Os(SO2)(CN)4·H2O", "space_group": "P-1", "property": "effective masses", "method": {"name": "r²SCAN+rVV10 without spin–orbit coupling or phonons, as the bare bands' conductivity masses, averaged over each edge's carriers at 300 K", "program": "The DFT code and BoltzTraP2 26.3.1"}, "notes": ["A carrier's mass is the harmonic mean over directions.", "The distance to the next band is the least at one k-point, among the states within 0.1 eV of the edge.", "A density-of-states mass gives the effective density of states at 300 K, and can lie under the conductivity mass where a band isn't parabolic.", "Spin–orbit coupling on its heavy atoms can change the masses markedly.", "Values are capped at 50 mₑ. A heavier mass is only rough, and the interpolation's noise can make it far too light.", "Coordinates of k are in the reciprocal axes of the conventional cell.", "The remaining notes are on the crystal's structure and ground state.", "The gap in r²SCAN+rVV10 is typically 20 to 30% too narrow, by our tests."], "caution": "Some of these results are doubtful; see the notes after them.", "values": {"electron_mass_mₑ": "over 50", "electron_masses_by_direction_mₑ": {"at 16° from the normal to the bc plane": 50, "normal to the ac plane": "over 50", "at 15° from c": "over 50"}, "electron_density_of_states_mass_mₑ": 16, "effective_density_of_conduction_states_at_300_K_per_cm3": 1.7e+21, "conduction_bottom_at": "zone-boundary point k = (0, 0.5, 0.5)", "distance_to_the_next_conduction_band_eV": 1.28, "hole_mass_mₑ": "over 50", "hole_masses_by_direction_mₑ": {"normal to the ac plane": 39, "at 2° from a": "over 50", "at 3° from the normal to the ab plane": "over 50"}, "hole_density_of_states_mass_mₑ": 17, "effective_density_of_valence_states_at_300_K_per_cm3": 1.8e+21, "valence_top_at": "zone-boundary point k = (0, 0.5, 0.5)", "distance_to_the_next_valence_band_eV": 0.25}, "structure": {"cell": {"a": 7.863, "b": 8.732, "c": 8.913, "alpha": 84.56, "beta": 64.25, "gamma": 82.69}, "sites": [["K", "2i", -0.0001, 0.2478, 0.0831], ["K", "2i", 0.2213, 0.3813, 0.5702], ["K", "2i", 0.239, 0.8551, 0.4392], ["Os", "2i", 0.4932, 0.3411, 0.0587], ["C", "2i", 0.2888, 0.2208, 0.2342], ["C", "2i", 0.3195, 0.8476, 0.0013], ["C", "2i", 0.4159, 0.6301, 0.7637], ["C", "2i", 0.4146, 0.2834, 0.885], ["O", "2i", 0.081, 0.5349, 0.1237], ["O", "2i", 0.1706, 0.0439, 0.6894], ["O", "2i", 0.1898, 0.5912, 0.3275], ["N", "2i", 0.1576, 0.1656, 0.3378], ["N", "2i", 0.1956, 0.9459, 0.0443], ["N", "2i", 0.3602, 0.6337, 0.6611], ["N", "2i", 0.3749, 0.237, 0.7868], ["H", "2i", 0.0424, 0.0517, 0.7794], ["H", "2i", 0.2488, 0.0811, 0.7355], ["S", "2i", 0.2511, 0.5435, 0.1542]], "relaxed_in": "r²SCAN+rVV10", "starting_structure": "a measured one from the Crystallography Open Database"}, "ground_state": {"method": "r²SCAN+rVV10", "program": "dft", "energy_above_hull_meV_per_atom": 159, "magnetic_order": "none"}, "notes_on_the_results": {"notes": ["Electrons, whose edge lies at the zone-boundary point k = (0, 0.5, 0.5): 49.5 mₑ at 16° from the normal to the bc plane, 100 normal to the ac plane and 140 at 15° from c, with a harmonic mean of 81. Their density-of-states mass, with all bands and valleys, is 16.4 mₑ. At the edge's own wavevector, the next band lies 1.38 eV higher. Among the states within 0.1 eV of the edge, that vertical distance falls to about 1.28 eV.", "Holes, whose edge lies at the zone-boundary point k = (0, 0.5, 0.5): 39.1 mₑ normal to the ac plane, 150 at 2° from a and 590 at 3° from the normal to the ab plane, with a harmonic mean of 88. Their density-of-states mass, with all bands and valleys, is 17.1 mₑ. At the edge's own wavevector, the next band lies 0.28 eV lower. Among the states within 0.1 eV of the edge, that vertical distance falls to about 0.25 eV."], "on_the_method": {"known_error": "We have no test on bands as narrow as its electrons' and holes', whose masses depend strongly on the functional, and whose real carriers often hop as small polarons."}}, "run_times": {"this_property": ["r²SCAN+rVV10 single point with band energies, 5 runs (36 atoms, 3×3×3 k-mesh): from 11 s (bands at 1 k-point) to 84 s (bands at 320 k-points) on 16 vCPUs (AMD EPYC), summing to 3.0 min.", "BoltzTraP2, band interpolation and Boltzmann transport (36 atoms, 4 bands, 62 irreducible k-points): 4 s on 4 vCPUs (AMD EPYC).", "Together these used 49 vCPU-minutes."]}}